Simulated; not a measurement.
{"formula": "Y3Ag", "space_group": "Pnma", "property": "plasma frequency and Fermi velocity", "method": {"name": "r²SCAN", "program": "The DFT code and BoltzTraP2 26.3.1", "known_error": "In our tests on 28 metals, its plasma frequencies missed the measured ones by 13% in the median and were mostly too high, most of all in the magnets Fe and FeSn, at 1.7 and 2.6 times the measured."}, "notes": ["BoltzTraP2 interpolated the bands from 564 irreducible k-points. The sums over the Fermi surface are at 300 K, without spin–orbit coupling. The plasma frequency is Drude's, unscreened. All electrons are taken to have one mean free path λ, which isn't calculated. Correlations that make electrons heavier are left out."], "values": {"plasma_frequency_eV": 1.22, "rms_fermi_velocity_1e5_m_per_s": 1.73, "resistivity_times_mean_free_path_1e-16_ohm_m2": 61.1, "lowest_plasma_frequency_eV": 1.2, "highest_plasma_frequency_eV": 1.26, "resistivity_times_mean_free_path_along_best_axis_1e-16_ohm_m2": 56.7, "resistivity_times_mean_free_path_along_worst_axis_1e-16_ohm_m2": 64.6}, "structure": {"cell": {"a": 6.992, "b": 9.898, "c": 6.729}, "sites": [["Y", "4c", 0.0109, 0.25, 0.1169], ["Y", "8d", 0.1997, 0.0547, 0.6994], ["Ag", "4c", 0.4235, 0.25, 0.963]], "relaxed_in": "r²SCAN", "starting_structure": "a calculated one, made by putting other elements into a structure from the Materials Project or the Crystallography Open Database and relaxing it with the learned potential PET-OMat"}, "ground_state": {"method": "r²SCAN", "program": "dft", "energy_above_hull_meV_per_atom": 33, "magnetic_order": "none"}, "notes_on_the_results": {"notes": ["The plasma frequency is 1.26 eV along a, 1.21 along c and 1.20 along b, with a root mean square of 1.22. On their own k-mesh, these sums have 0.56 states per eV and atom at the Fermi level.", "The resistivity times λ is 56.7 × 10⁻¹⁶ Ω m² along a, 62.5 along c and 64.6 along b, with a harmonic mean of 61.1."]}, "run_times": {"this_property": ["r²SCAN single point with band energies, 2 runs (16 atoms, 96 k-points): 59 s (bands at 42 k-points) and 77 s (bands at 96 k-points) on 4 vCPUs (Intel Xeon).", "r²SCAN single point with band energies, 3 runs (16 atoms, 96 k-points, bands at 320 k-points): 24 to 39 s each on 16 vCPUs, summing to 87 s.", "r²SCAN single point with band energies, 2 runs (16 atoms, 96 k-points): 3 s (bands at 216 k-points) and 4 s (bands at 564 k-points) on one H100 GPU.", "BoltzTraP2, band interpolation and Boltzmann transport, 4 runs (16 atoms, 11 bands): from 2 s (96 irreducible k-points) to 6 s (564 irreducible k-points) on 4 vCPUs (AMD EPYC), summing to 14 s.", "Together these used 33 vCPU-minutes and 7 s of an H100."]}}